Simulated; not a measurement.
{"formula": "TlZnMoF6", "space_group": "Imma", "property": "effective masses", "method": {"name": "r²SCAN+U without spin–orbit coupling or phonons, as the bare bands' conductivity masses, averaged over each edge's carriers at 300 K", "program": "The DFT code and BoltzTraP2 26.3.1"}, "notes": ["A carrier's mass is the harmonic mean over directions.", "The distance to the next band is the least at one k-point, among the states within 0.1 eV of the edge.", "Spin–orbit coupling on its heavy atoms can change the masses markedly.", "The moments are held in their order, which a real crystal may have lost at 300 K. Another order, even of nearly the same energy, can halve or double a heavy mass.", "These masses can depend strongly on the U, and with the same U two codes differed by a quarter in one of our tests. Real carriers in such a crystal may hop as small polarons, which are left out.", "Coordinates of k are in the reciprocal axes of the conventional cell.", "The remaining notes are on the crystal's structure and ground state.", "The gap in r²SCAN+U may be too narrow, but a U on Mo or W can also open a gap in a crystal that is really a metal.", "r²SCAN+U can choose the wrong magnetic order, or give one to a crystal that really has none."], "caution": "Some of these results are doubtful; see the notes after them.", "values": {"electron_mass_mₑ": 1.7, "electron_masses_by_direction_mₑ": {"along b": 0.78, "along a": 3.2, "along c": 6.0}, "electron_density_of_states_mass_mₑ": 2.3, "effective_density_of_conduction_states_at_300_K_per_cm3": 8.6e+19, "conduction_bottom_at": "zone-boundary point k = (0, 0, 1)", "distance_to_the_next_conduction_band_of_its_spin_eV": 0.61, "hole_mass_mₑ": 35, "hole_masses_by_direction_mₑ": {"along c": 26, "along b": 39, "along a": 48}, "hole_density_of_states_mass_mₑ": 20, "effective_density_of_valence_states_at_300_K_per_cm3": 2.2e+21, "valence_top_at": "zone-boundary point k = (0, 0.5, 0.5)", "distance_to_the_next_valence_band_of_its_spin_eV": 0.0}, "structure": {"cell": {"a": 7.404, "b": 7.649, "c": 10.774}, "sites": [["Tl", "4e", 0, 0.25, 0.5434], ["Zn", "4c", 0.25, 0.25, 0.25], ["Mo", "4a", 0, 0, 0], ["F", "4e", 0, 0.25, 0.3058], ["F", "4e", 0, 0.25, 0.9245], ["F", "16j", 0.2112, 0.0651, 0.1153]], "relaxed_in": "r²SCAN+U (U = 2.7 eV on Mo)", "starting_structure": "a calculated one from the Alexandria database"}, "ground_state": {"method": "r²SCAN+U", "program": "dft", "energy_above_hull_meV_per_atom": 9, "magnetic_order": "antiferromagnetic"}, "notes_on_the_results": {"on_the_method": {"known_error": "We have no test on magnets or on bands as narrow as its holes', whose masses depend strongly on the functional and the U, and whose real carriers often hop as small polarons."}}, "run_times": {"this_property": ["r²SCAN+U single point with band energies, 5 runs (18 atoms, 5×5×5 k-mesh, spin-polarised): from 19 s (bands at 57 k-points) to 56 s (bands at 320 k-points) on 16 vCPUs, summing to 3.7 min.", "BoltzTraP2, band interpolation and Boltzmann transport (18 atoms, 10 bands, 574 irreducible k-points): 5 s on 4 vCPUs (AMD EPYC).", "Together these used 60 vCPU-minutes."]}}